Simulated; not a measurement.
{"material": "amorphous Ge₈In₅Se₈₇", "nominal_atomic_percent": {"Ge": 8.0, "In": 5.0, "Se": 87.0}, "how_its_cells_were_made": "A learned potential (a NEP) cooled 6 melts of about 100 atoms (starting temperature 1200 K) at 0.7 K/ps, under 0.3 GPa, and another, PET-MAD, annealed them. VASP, in r²SCAN+rVV10 without spin, then relaxed each glass's atoms and volume at 0 K. The melts were cooled under a load, which was chosen to bring six trial glasses near their measured densities. So fast a quench leaves more disorder than a real glass has, and the composition may really crystallise or unmix.", "cell": "Number 6 of 6. One cell's values scatter about the glass's.", "atoms_in_the_cell": {"Ge": 8, "In": 6, "Se": 89}, "structure": {"method": "A learned potential's quench, last relaxed in r²SCAN+rVV10 by our DFT code.", "cubic_cell_side_angstrom": 14.673, "positions_angstrom": {"Ge": [[0.65, 5.75, 7.56], [12.65, 0.63, 2.37], [12.37, 4.14, 0.6], [4.33, 8.34, 14.65], [1.53, 14.35, 3.21], [8.56, 9.98, 9.8], [12.25, 7.18, 13.4], [6.14, 0.26, 14.56]], "In": [[3.43, 2.73, 2.36], [4.9, 9.23, 11.13], [2.43, 5.45, 0.36], [3.62, 4.25, 6.54], [1.03, 5.53, 3.9], [4.96, 3.64, 13.33]], "Se": [[2.66, 10.44, 10.63], [13.22, 8.52, 11.7], [7.28, 4.3, 12.39], [8.83, 12.71, 2.36], [4.31, 8.9, 3.92], [4.97, 13.28, 1.11], [1.85, 11.5, 1.09], [4.3, 13.18, 10.87], [7.02, 6.82, 9.98], [6.38, 8.87, 5.22], [4.52, 12.65, 8.58], [2.34, 14.5, 10.82], [4.42, 10.6, 13.82], [9.74, 9.47, 13.63], [8.22, 4.83, 2.93], [7.87, 11.13, 7.84], [14.41, 1.12, 3.88], [13.3, 10.05, 7.77], [2.59, 5.25, 8.71], [14.34, 13.23, 13.25], [0.25, 11.11, 14.1], [2.66, 0.46, 1.28], [0.58, 7.27, 11.38], [9.24, 6.55, 1.61], [1.53, 8.59, 9.73], [11.48, 8.72, 0.38], [0.57, 12.19, 2.96], [5.31, 2.65, 4.16], [11.31, 3.59, 7.07], [4.85, 4.56, 1.05], [3.16, 14.22, 5.02], [2.58, 4.62, 12.45], [13.86, 3.49, 11.57], [4.72, 7.09, 12.69], [7.67, 13.64, 13.23], [10.03, 9.04, 5.72], [8.93, 0.95, 8.12], [10.82, 10.66, 10.26], [4.58, 11.18, 3.61], [6.17, 4.18, 9.33], [8.82, 10.36, 2.44], [7.36, 14.53, 6.8], [11.41, 2.87, 9.26], [3.23, 11.95, 5.47], [0.07, 3.96, 5.93], [10.78, 13.9, 5.03], [13.53, 6.76, 3.06], [12.18, 14.41, 6.84], [10.73, 1.17, 3.69], [1.07, 3.8, 1.87], [0.1, 11.87, 7.83], [10.4, 5.97, 12.52], [10.48, 3.99, 13.84], [10.76, 9.78, 3.65], [8.8, 1.03, 12.7], [12.46, 13.04, 1.61], [12.73, 1.8, 0.29], [5.22, 0.07, 7.74], [1.1, 7.71, 6.15], [6.08, 3.49, 7.14], [13.62, 2.1, 9.58], [12.16, 4.87, 2.91], [2.17, 7.95, 0.85], [8.67, 5.78, 5.01], [1.07, 2.71, 12.65], [6.72, 6.72, 5.99], [13.89, 5.63, 14.16], [1.8, 2.38, 6.2], [10.62, 0.25, 11.38], [6.06, 7.98, 1.55], [9.09, 7.66, 9.22], [13.67, 8.73, 5.87], [0.4, 13.21, 11.02], [7.64, 7.01, 14.65], [7.48, 1.67, 1.3], [5.37, 7.94, 8.84], [6.32, 11.46, 0.3], [10.32, 13.3, 0.62], [11.88, 5.94, 7.03], [3.58, 5.67, 4.37], [4.51, 1.15, 13.13], [9.64, 13.82, 9.62], [10.57, 11.37, 12.51], [10.1, 10.98, 7.07], [13.36, 6.16, 8.83], [7.59, 2.65, 10.74], [14.25, 13.46, 6.19], [7.19, 10.39, 11.63], [6.7, 0.93, 3.39]]}}, "density": {"method": "The volume that VASP's r²SCAN+rVV10 gave after the learned potential's quench.", "known_error": "It was about 4% under the measured density in 32 chalcogenide glasses and films.", "g_per_cm3": 4.36}, "thermal_conductivity": {"method": "Calculated by the harmonic theory of Allen and Feldman, in r²SCAN+rVV10 without spin, by our plane-wave PAW DFT code. That relaxed the cell's atoms again at its volume, to 0.003 eV/Å, and found its force constants by perturbation theory, at 300 eV and Γ. They were interpolated to 4×4×4 wavevectors. The long-ranged forces of the Born charges are left out in this cell, where the filled and empty levels at that k-point, which may be a defect's, lie within 0.5 eV, and the levels there are smeared by 0.05 eV. A mode's diffusivity sums its couplings to the others by the heat flux, and we gave that sum's delta function a Gaussian's standard deviation of 0.34 meV, which is four spacings of the lower half of the modes. The modes have Bose–Einstein statistics, and the structure is frozen at every temperature. Anharmonicity, the long free paths of sound waves, any electrons' heat and a film's interfaces are left out.", "known_error": "It usually reads low, and it failed its check on changes. For about 35 chalcogenide glasses and films at room temperature, it gave a median of about 0.75 of the measured value, and 0.6 to 1.15 for eight in ten. Most bulk selenides read about 0.7, as did Ge₂Sb₂Te₅, the best-measured film, while one laboratory's films and two Te-rich glasses mostly read high. It followed the changes among bulk Ge–Ga–Se glasses, but among like tellurides it did worse than assuming none. Other temperatures are unchecked, and many such glasses soften or crystallise below 600 K.", "at_300_k_w_per_m_k": 0.134, "along_x_y_and_z_at_300_k_w_per_m_k": [0.118, 0.141, 0.144], "by_temperature_w_per_m_k": {"100 K": 0.124, "150 K": 0.13, "200 K": 0.132, "250 K": 0.134, "300 K": 0.134, "400 K": 0.135, "500 K": 0.135, "600 K": 0.135}}, "run_times": ["r²SCAN+rVV10 relaxation, perturbation theory and Allen–Feldman sums in our DFT code (103 atoms): 3,295 s on 16 vCPUs (AMD EPYC)."]}